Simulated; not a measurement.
{"formula": "Cs5SbSe4Cl2", "space_group": "Amm2", "property": "electric field gradients and quadrupole couplings", "method": {"name": "r²SCAN+rVV10", "program": "dft", "known_error": "In our tests on 74 crystals, 83 quadrupole couplings of various elements lay typically 10% from the measured ones, and within 25% four times in five, though small ones can be far off."}, "notes": ["The gradients are for atoms at rest. Vzz is the tensor's principal value of largest size. A coupling is the size of eQVzz/h, for the isotope's tabulated quadrupole moment Q (Stone, IAEA, INDC(NDS)-0833, 2021). A site's number counts its element's sites in the structure's order.", "Spin–orbit coupling is left out, which can move the gradients at and beside Sb. In our tests it moved some heavy elements' by next to nothing, and Bi's in Bi₂Se₃ by over half.", "The remaining notes are on the crystal's structure and ground state.", "The gap in r²SCAN+rVV10 is typically 20 to 30% too narrow, by our tests."], "values": {"sites": {"Cs1": {"Vzz_1e21_V_per_m2": 4.25, "asymmetry": 0.51, "isotope": "133Cs", "quadrupole_coupling_size_MHz": 0.353, "highest_NQR_line_MHz": 0.074}, "Cs2": {"Vzz_1e21_V_per_m2": 9.3, "asymmetry": 0.62, "isotope": "133Cs", "quadrupole_coupling_size_MHz": 0.771, "highest_NQR_line_MHz": 0.159}, "Sb": {"Vzz_1e21_V_per_m2": 3.11, "asymmetry": 0.62, "isotope": "121Sb", "quadrupole_coupling_size_MHz": 40.8, "highest_NQR_line_MHz": 11.5}, "Se1": {"Vzz_1e21_V_per_m2": 44.5, "asymmetry": 0.02}, "Se2": {"Vzz_1e21_V_per_m2": 46.8, "asymmetry": 0.06}, "Cl": {"Vzz_1e21_V_per_m2": -1.09, "asymmetry": 0.55, "Vzz_axis": "along c", "isotope": "35Cl", "quadrupole_coupling_size_MHz": 2.16, "highest_NQR_line_MHz": 1.13}}}, "structure": {"cell": {"a": 10.716, "b": 11.372, "c": 8.364}, "sites": [["Cs", "2a", 0, 0, 0], ["Cs", "8f", 0.2506, 0.1889, 0.4985], ["Sb", "2b", 0.5, 0, 0.0291], ["Se", "4c", 0.3096, 0, 0.8584], ["Se", "4e", 0.5, 0.1753, 0.2043], ["Cl", "4d", 0, 0.2434, 0.2487]], "relaxed_in": "r²SCAN+rVV10", "starting_structure": "a calculated one from the Alexandria database"}, "ground_state": {"method": "r²SCAN+rVV10", "program": "dft", "energy_above_hull_meV_per_atom": 76, "magnetic_order": "none"}, "notes_on_the_results": {"notes": ["By Löwdin's projections, Cl's p orbital along the axis of Vzz holds 1.84 electrons, and the two across it 1.83 each on average. These counts move charge from anions to cations, so they compare only between sites with like neighbours, and to about 0.03 electron. In our tests an imbalance of under 0.2 electron followed the gradient poorly."]}, "run_times": {"this_property": ["r²SCAN+rVV10 single point with electric field gradients (12 atoms, 96 k-points): 70 s on 4 vCPUs (Intel Xeon).", "r²SCAN+rVV10 single point (12 atoms, 96 k-points): 94 s on 4 vCPUs (Intel Xeon).", "Together these used 11 vCPU-minutes."]}}